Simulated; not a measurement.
{"formula": "YRhAg2", "space_group": "I4/mmm", "property": "electric field gradients and quadrupole couplings", "method": {"name": "r²SCAN", "program": "dft", "known_error": "In our tests on 74 crystals, 83 quadrupole couplings of various elements lay typically 10% from the measured ones, and within 25% four times in five, though small ones can be far off."}, "notes": ["The gradients are for atoms at rest. Vzz is the tensor's principal value of largest size."], "caution": "Some of these results are doubtful; see the notes after them.", "values": {"sites": {"Y": {"Vzz_1e21_V_per_m2": 0.34, "asymmetry": 0.0}, "Rh": {"Vzz_1e21_V_per_m2": -15.8, "asymmetry": 0.0}, "Ag": {"Vzz_1e21_V_per_m2": 1.59, "asymmetry": 0.0, "Vzz_axis": "along c"}}}, "structure": {"cell": {"a": 3.957, "c": 9.338}, "sites": [["Y", "2a", 0, 0, 0], ["Rh", "2b", 0, 0, 0.5], ["Ag", "4d", 0, 0.5, 0.25]], "relaxed_in": "r²SCAN", "starting_structure": "a calculated one from the Alexandria database"}, "ground_state": {"method": "r²SCAN", "program": "dft", "energy_above_hull_meV_per_atom": 23, "magnetic_order": "none"}, "notes_on_the_results": {"notes": ["By Löwdin's projections, Ag's d orbitals hold 9.79 electrons, and dxy + dx²−y² − (dxz + dyz)/2 − dz² is +0.01, with z along the axis of Vzz. These counts move charge from anions to cations, so they compare only between sites with like neighbours, and to about 0.03 electron. A positive imbalance makes Vzz more positive, but uneven p orbitals, which aren't counted, often outweigh it.", "At Y and Rh, a coarser mesh of k-points may change the gradient by up to a quarter, or by 0.04 × 10²¹ V/m² where it is small."]}, "run_times": {"this_property": ["r²SCAN single point with electric field gradients (4 atoms, 13,824 k-points): 16 s on 16 vCPUs (AMD EPYC).", "r²SCAN single point with electric field gradients (4 atoms, 5,400 k-points): 24 s on 4 vCPUs (AMD EPYC).", "r²SCAN single point (4 atoms, 3,087 k-points): 17 s on 4 vCPUs (AMD EPYC).", "Together these used 7.0 vCPU-minutes."]}}